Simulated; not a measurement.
{"formula": "Ba2YCu4O8", "space_group": "Cmmm", "property": "magnetic order and moments", "units": {"net spin moment": "μB per formula unit", "spin moment of Cu": "μB"}, "notes": ["An atom's calculated moment is the spin within a sphere whose radius is about 0.4 of its shortest bond. That isn't what is measured: in an ionic crystal it leaves out part of the ion's spin, a tenth in one test. So no difference from a measured moment is worked out.", "The measured volume is a single paper's, mostly at room temperature, and other papers' can differ from it by 1 or 2%.", "A ground state's magnetic order is among collinear orders.", "A ground state's net spin moment is of the spins alone.", "A ground state's spin moment of Cu is of the spin within an atomic sphere.", "A hybrid's magnetic order is among a few collinear orders from r²SCAN's search.", "The starting structure is a measured one from the Crystallography Open Database, with 15 atoms in the primitive cell.", "The ground states with a U are in r²SCAN+U (U = 3 eV on Cu).", "Each ground state has the lowest of a few collinear magnetic orders, which needn't be the real crystal's.", "A method without structure_from relaxed the crystal itself. Its time sums all of its runs on this crystal, with any search of magnetic orders. A method with structure_from starts from that ground state, whose runs its time leaves out, and so does one with relaxed_again_from, which then relaxes the crystal by its own method. Runs on elements and free atoms, which many crystals share, are mostly left out too. Machines differ, so like runs' times can differ severalfold. K-points are counted before symmetry."], "notes_on_several_methods": [{"methods": ["LAK", "r²SCAN", "r²SCAN+D3", "r²SCAN+D4", "r²SCAN+rVV10", "SCAN"], "note": "The ground state's runs didn't search the filling of the open d or f shell, so a state of lower energy, perhaps with a gap, may have been missed."}], "calculated": {"the local density approximation": [{"method": "LDA", "program": "our DFT code", "values": {"magnetic order": "none", "net spin moment": 0.0, "spin moment of Cu": 0.0}, "volume_above_measured_percent": -6.0, "vCPU_hours": 0.74, "longest_run": "Our DFT code, LDA single point (30 atoms, 60 k-points, spin-polarised, light settings): 34 s on 4 vCPUs (AMD EPYC)"}], "GGAs": [{"method": "BLYP", "program": "our DFT code", "values": {"magnetic order": "none", "net spin moment": 0.0, "spin moment of Cu": 0.0}, "volume_above_measured_percent": 7.4, "vCPU_hours": 0.49, "longest_run": "Our DFT code, BLYP single point (30 atoms, 48 k-points, spin-polarised, light settings): 31 s on 4 vCPUs (AMD EPYC)"}, {"method": "PBE", "program": "our DFT code", "values": {"magnetic order": "none", "net spin moment": 0.0, "spin moment of Cu": 0.0}, "volume_above_measured_percent": 2.6, "vCPU_hours": 0.74, "longest_run": "Our DFT code, PBE single point (30 atoms, 48 k-points, spin-polarised, light settings): 32 s on 4 vCPUs (AMD EPYC)"}, {"method": "PBEsol", "program": "our DFT code", "values": {"magnetic order": "none", "net spin moment": 0.0, "spin moment of Cu": 0.0}, "volume_above_measured_percent": -2.6, "vCPU_hours": 0.67, "longest_run": "Our DFT code, PBEsol single point (30 atoms, 60 k-points, spin-polarised, light settings): 32 s on 4 vCPUs (AMD EPYC)"}, {"method": "revPBE", "program": "our DFT code", "values": {"magnetic order": "none", "net spin moment": 0.0, "spin moment of Cu": 0.0}, "volume_above_measured_percent": 5.7, "vCPU_hours": 1.1, "longest_run": "Our DFT code, revPBE single point (30 atoms, 96 k-points, spin-polarised, light settings): 29 s on 16 vCPUs (Intel Xeon)"}, {"method": "RPBE", "program": "our DFT code", "values": {"magnetic order": "none", "net spin moment": 0.0, "spin moment of Cu": 0.0}, "volume_above_measured_percent": 6.9, "vCPU_hours": 0.91, "longest_run": "Our DFT code, RPBE single point (30 atoms, 96 k-points, spin-polarised, light settings): 29 s on 16 vCPUs (Intel Xeon)"}], "GGAs with dispersion forces": [{"method": "BEEF-vdW", "program": "VASP 6.6.1", "values": {"magnetic order": "none", "net spin moment": 0.0, "spin moment of Cu": 0.0}, "volume_above_measured_percent": 4.8}, {"method": "optB86b-vdW", "program": "VASP 6.6.1", "values": {"magnetic order": "none", "net spin moment": 0.0, "spin moment of Cu": 0.0}, "volume_above_measured_percent": -0.4}, {"method": "PBE+D3", "program": "our DFT code", "values": {"magnetic order": "none", "net spin moment": 0.0, "spin moment of Cu": 0.0}, "volume_above_measured_percent": -0.3, "vCPU_hours": 0.82, "longest_run": "Our DFT code, PBE+D3 single point (30 atoms, 60 k-points, spin-polarised, light settings): 36 s on 4 vCPUs (AMD EPYC)"}, {"method": "rev-vdW-DF2", "program": "VASP 6.6.1", "values": {"magnetic order": "none", "net spin moment": 0.0, "spin moment of Cu": 0.0}, "volume_above_measured_percent": -0.1}, {"method": "revPBE+D3", "program": "our DFT code", "values": {"magnetic order": "none", "net spin moment": 0.0, "spin moment of Cu": 0.0}, "volume_above_measured_percent": -0.1, "vCPU_hours": 0.78, "longest_run": "Our DFT code, revPBE+D3 single point (30 atoms, 60 k-points, spin-polarised, light settings): 32 s on 4 vCPUs (AMD EPYC)"}, {"method": "rVV10", "program": "VASP 6.6.1", "values": {"magnetic order": "none", "net spin moment": 0.0, "spin moment of Cu": 0.0}, "volume_above_measured_percent": 3.3}, {"method": "vdW-DF-cx", "program": "VASP 6.6.1", "values": {"magnetic order": "none", "net spin moment": 0.0, "spin moment of Cu": 0.0}, "volume_above_measured_percent": -1.7}, {"method": "vdW-DF2", "program": "VASP 6.6.1", "values": {"magnetic order": "none", "net spin moment": 0.0, "spin moment of Cu": 0.0}, "volume_above_measured_percent": 9.5}, {"method": "vdW-DF3-opt2", "program": "VASP 6.6.1", "values": {"magnetic order": "none", "net spin moment": 0.0, "spin moment of Cu": 0.0}, "volume_above_measured_percent": -0.6}], "meta-GGAs": [{"method": "LAK", "program": "VASP 6.6.1", "qualified_as": {"net spin moment": "in its own antiferromagnetic order"}, "values": {"magnetic order": "antiferromagnetic", "net spin moment": 0.0, "spin moment of Cu": 0.57}, "volume_above_measured_percent": 3.7}, {"method": "revTPSS", "program": "VASP 6.6.1", "values": {"magnetic order": "none", "net spin moment": 0.0, "spin moment of Cu": 0.0}, "volume_above_measured_percent": -1.7}, {"method": "r²SCAN", "program": "our DFT code", "qualified_as": {"net spin moment": "in its own antiferromagnetic order"}, "values": {"magnetic order": "antiferromagnetic", "net spin moment": 0.0, "spin moment of Cu": 0.47}, "volume_above_measured_percent": -0.5, "vCPU_hours": 3.4, "longest_run": "Our DFT code, r²SCAN single point (30 atoms, 60 k-points, spin-polarised, light settings): 2.4 min on 16 vCPUs (Intel Xeon)"}, {"method": "r²SCAN", "program": "VASP 6.6.1", "qualified_as": {"net spin moment": "in its own antiferromagnetic order"}, "values": {"magnetic order": "antiferromagnetic", "net spin moment": 0.0, "spin moment of Cu": 0.48}, "volume_above_measured_percent": -0.4}, {"method": "r²SCAN+D3", "program": "our DFT code", "qualified_as": {"net spin moment": "in its own antiferromagnetic order"}, "values": {"magnetic order": "antiferromagnetic", "net spin moment": 0.0, "spin moment of Cu": 0.47}, "volume_above_measured_percent": -1.7, "vCPU_hours": 3.0, "longest_run": "Our DFT code, r²SCAN+D3 single point with band energies (30 atoms, 242 k-points, bands at 164 k-points, spin-polarised): 1.7 min on 16 vCPUs (AMD EPYC)"}, {"method": "r²SCAN+D4", "program": "our DFT code", "qualified_as": {"net spin moment": "in its own antiferromagnetic order"}, "values": {"magnetic order": "antiferromagnetic", "net spin moment": 0.0, "spin moment of Cu": 0.47}, "volume_above_measured_percent": -1.3, "vCPU_hours": 3.4, "longest_run": "Our DFT code, r²SCAN+D4 single point with band energies (30 atoms, 242 k-points, bands at 164 k-points, spin-polarised): 2.6 min on 16 vCPUs (AMD EPYC)"}, {"method": "r²SCAN+rVV10", "program": "our DFT code", "qualified_as": {"net spin moment": "in its own antiferromagnetic order"}, "values": {"magnetic order": "antiferromagnetic", "net spin moment": 0.0, "spin moment of Cu": 0.47}, "volume_above_measured_percent": -1.8, "vCPU_hours": 3.3, "longest_run": "Our DFT code, r²SCAN+rVV10 single point with band energies (30 atoms, 242 k-points, bands at 164 k-points, spin-polarised): 2.4 min on 16 vCPUs (Intel Xeon)"}, {"method": "SCAN", "program": "VASP 6.6.1", "qualified_as": {"net spin moment": "in its own antiferromagnetic order"}, "values": {"magnetic order": "antiferromagnetic", "net spin moment": 0.0, "spin moment of Cu": 0.54}, "volume_above_measured_percent": -1.0}], "functionals with a Hubbard U": [{"method": "r²SCAN+U", "program": "our DFT code", "qualified_as": {"magnetic order": "undecided"}, "values": {"magnetic order": "ferrimagnetic", "net spin moment": 0.99, "spin moment of Cu": 0.58}, "volume_above_measured_percent": 0.6, "vCPU_hours": 9.4, "longest_run": "Our DFT code, r²SCAN+U single point with band energies (30 atoms, 242 k-points, bands at 167 k-points, spin-polarised): 5.3 min on 16 vCPUs (Intel Xeon)"}], "hybrid functionals": [{"method": "HSE06", "program": "our DFT code", "qualified_as": {"magnetic order": "its energy against the other sort of order wasn't established"}, "values": {"magnetic order": "ferrimagnetic", "net spin moment": 1.0, "spin moment of Cu": 0.68}, "volume_above_measured_percent": 1.1, "vCPU_hours": 130, "longest_run": "Our DFT code, HSE06 relaxation (30 atoms, 30 k-points, spin-polarised, 10 steps): 69 min on 32 vCPUs (AMD EPYC)"}, {"method": "HSE06+D3", "program": "our DFT code", "qualified_as": {"magnetic order": "its energy against the other sort of order wasn't established"}, "values": {"magnetic order": "ferrimagnetic", "net spin moment": 1.0, "spin moment of Cu": 0.68}, "volume_above_measured_percent": -2.5, "vCPU_hours": 132, "longest_run": "Our DFT code, HSE06+D3 relaxation (30 atoms, 30 k-points, spin-polarised, 8 steps): 63 min on 32 vCPUs (AMD EPYC)"}, {"method": "HSEsol", "program": "our DFT code", "qualified_as": {"magnetic order": "its energy against the other sort of order wasn't established"}, "values": {"magnetic order": "ferrimagnetic", "net spin moment": 1.0, "spin moment of Cu": 0.67}, "volume_above_measured_percent": -2.4, "vCPU_hours": 210, "longest_run": "Our DFT code, HSEsol relaxation (30 atoms, 30 k-points, spin-polarised, 10 steps): 77 min on 32 vCPUs (Intel Xeon)"}, {"method": "r²SCAN0", "program": "our DFT code", "values": {"magnetic order": "ferrimagnetic", "net spin moment": 1.0, "spin moment of Cu": 0.74}, "volume_above_measured_percent": -0.5, "vCPU_hours": 96, "longest_run": "Our DFT code, r²SCAN0 single point (30 atoms, 30 k-points, spin-polarised): 40 min on 32 vCPUs (Intel Xeon)"}, {"method": "r²SCANh", "program": "our DFT code", "qualified_as": {"magnetic order": "undecided"}, "values": {"magnetic order": "ferrimagnetic", "net spin moment": 0.33, "spin moment of Cu": 0.63}, "volume_above_measured_percent": -0.5, "vCPU_hours": 105, "longest_run": "Our DFT code, r²SCANh relaxation (30 atoms, 30 k-points, spin-polarised, 7 steps): 81 min on 32 vCPUs (Intel Xeon)"}]}, "without_a_value": [{"methods": ["AM05 in VASP"], "why": "Our set-up doesn't run it."}, {"methods": ["optB88-vdW in VASP"], "why": "Our set-up doesn't run it."}, {"methods": ["MS2 in VASP"], "why": "It gave no result. The electrons settled in another state when the bands were calculated."}, {"methods": ["OFR2 in VASP"], "why": "Our set-up doesn't run it."}]}